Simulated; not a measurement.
{"step": "RhCl(PF3)* → RhCl* + PF3*", "face": "Rh(100)", "about": "Part of a network of reactions for the thermal atomic layer deposition of Rh on itself. The slab was cut from the crystal at rev-vdW-DF2's lattice (a = 3.811 Å), and is 7.6 Å thick, with its lowest 60% of atoms held. In rev-vdW-DF2 its surface energy is 14% above that of the lowest face that was tried, (111). In rev-vdW-DF2's tests of this slab with Cl, CO and an adatom, a finer k-mesh than the energies' moved an energy of adsorption by up to 0.01 eV (0.6%), a wider cell (where the site was the same) by 0.007 eV (0.4%), and more held layers by 0.02 eV (1.1%), where the percentages are of those energies' mean size.", "method": "Plane-wave PAW DFT in our DFT code. rev-vdW-DF2 made the structures and vibrations, from starts that learned potentials proposed, and r²SCAN+rVV10, optB88-vdW and RPBE are single points on those structures. optB88-vdW is close kin to rev-vdW-DF2, so their agreement shows little, and RPBE has no dispersion, so it binds large fragments too weakly. A star marks what is adsorbed. Each fragment is alone in its cell on a clean face, where a film that grows is crowded and rough. Energies are electronic, with no zero-point energy unless they say so. The slab is Rh80, with its lowest 48 atoms held, in a cell of 1.16 nm² by 25 Å, with a dipole correction. Its k-mesh is 2×2 shifted for structures and 3×3 for energies, which are extrapolated from a Gaussian smearing of 0.2 eV. Each energy had a search for lower electronic states. rev-vdW-DF2's also tested for a magnet, and the other methods have spin only where it found one. Wavenumbers are with the slab held still, so by the reduced mass the stretch of a bond to one of its atoms is too low, by up to about half where that atom is much the lighter. Reactants and products are each at their lowest found, and apart, from runs that aren't among those timed here. Atoms count as bonded within 1.22 times the sum of their covalent radii plus 0.1 Å, and hollows of different stacking aren't told apart.", "search": "The learned potential PET-MAD began 18 scans and 40 guesses with the bonds half made, and refined the lowest, which it also tried at 24 other places. Another learned potential climbed from 32 copies of the lowest tops. DFT tried 3 of the lowest paths, and a lower one may exist. Moves between sites and conformers are taken to be faster than the step. One calculator jumped between all these structures, which is the likely cause of any warning on its trajectory's energy.", "known_errors": ["Against 15 barriers of small molecules on Ru, Rh, Ir and NiAl, derived from measurements (three are those of functionals that match molecular beams, one of them RPBE), the mean absolute error was 0.41 eV (46% of the mean size) in rev-vdW-DF2, 0.50 (55%) in r²SCAN+rVV10, 0.35 (39%) in optB88-vdW and 0.16 (18%) in RPBE. On average rev-vdW-DF2 put the 7 from the gas 0.56 eV (77%) too low, the 5 splittings on the surface 0.29 eV (31%) too low and the 3 recombinations 0.28 eV (22%) too high. In rev-vdW-DF2, 29 differences between them of over 0.2 eV (0.87 on average) were 58% off, and 86% had the right sign. So rev-vdW-DF2 missed our pass mark (0.2 eV and 25%, with differences under 50% off and 85% right in sign). RPBE met it. Trends between faces are barely tested. No measured case had a halogen, a precursor or a large ligand, or was on Mo or a silicide.", "In all 26 whole reactions that were checked against tabulated enthalpies (of metal halides, carbonyls and RuO₄), all four methods put the way from the gaseous precursor to the film too far uphill, by a mean 1.6 to 1.9 eV a molecule (47% to 57% of the mean size). Their spread doesn't show this error, and how it's shared among the steps is unknown.", "A random 162 steps were searched again on PET-MAD alone, about three times as hard and from another seed. In rev-vdW-DF2 its top was over 0.1 eV lower (about 14% of a typical barrier) in 24, and that much higher in 11. Only 10 of the lower ones were converged saddles that lead to the products, and those were at most 0.5 eV lower.", "As a test of the program alone, VASP made r²SCAN+rVV10 single points on the same structures for 1099 steps of smaller fragments without spin. Its barriers differed from our DFT code's by a mean 0.004 eV (0.6% of their mean size), and by at most 0.03."], "outcome": "The top is a saddle that was converged on DFT's forces, with a negative curvature along its mode. DFT relaxations from its two sides gave the structures before and after it. Those could stop at 0.05 eV/Å, so either may be a shelf and no true minimum.", "top_above_the_reactants_eV": {"rev-vdW-DF2": 0.12, "r²SCAN+rVV10": 0.0, "optB88-vdW": 0.14, "RPBE": 0.34, "range": "0.34 eV, 227% of their mean size (0.14 eV without RPBE)"}, "reaction_energy_eV": {"rev-vdW-DF2": -0.11, "r²SCAN+rVV10": -0.1, "optB88-vdW": -0.12, "RPBE": -0.28, "range": "0.18 eV, 118% of their mean size (0.02 eV without RPBE)", "signs": "agree"}, "rates": {"about": "By transition-state theory, at kT/h over the highest in free energy of the top and the two sides, with no tunnelling, diffusion or count of equivalent paths. Where two fragments meet, a constant is per site, and is to be multiplied by both coverages. The adsorbate's atoms vibrate harmonically on a rigid slab, with imaginary modes and those under 50 cm⁻¹ raised to that, which understates the entropy of what is loosely bound.", "°C": [200, 300, 400], "forward": {"rev-vdW-DF2_zero_point_change_to_the_top_eV": -0.03, "rev-vdW-DF2_prefactor_over_the_top_at_300_°C_per_s": "1.7e+12", "log10_rate_constant_per_s": {"rev-vdW-DF2": [11.2, 11.4, 11.5], "r²SCAN+rVV10": [12.5, 12.4, 12.4], "optB88-vdW": [11.0, 11.2, 11.4], "RPBE": [8.9, 9.5, 9.9], "range": [3.6, 2.9, 2.5], "range_without_RPBE": [1.5, 1.2, 1.0]}}, "backward": {"rev-vdW-DF2_zero_point_change_to_the_top_eV": -0.02, "rev-vdW-DF2_prefactor_over_the_top_at_300_°C_per_s": "9.5e+11", "log10_rate_constant_per_s": {"rev-vdW-DF2": [9.7, 10.1, 10.4], "r²SCAN+rVV10": [11.1, 11.3, 11.4], "optB88-vdW": [9.4, 9.9, 10.2], "RPBE": [5.6, 6.8, 7.5], "range": [5.5, 4.5, 3.9], "range_without_RPBE": [1.7, 1.4, 1.2]}}}, "in_rev-vdW-DF2": {"apart": {"RhCl(PF3)*": "Rh to 4 Rh; Cl to 1 Rh", "RhCl*": "Rh to 4 Rh", "PF3*": "P to 1 Rh"}, "along_the_path": {"before": {"eV_against_the_top_on_the_structures_mesh": -0.06, "parting_Rh1–F3_Å": 2.35, "bonded": "Rh to 4 Rh; Cl to 1 Rh; P to 2 Rh"}, "top": {"eV_against_the_top_on_the_structures_mesh": 0.0, "parting_Rh1–F3_Å": 2.54, "bonded": "Rh to 4 Rh; Cl to 1 Rh; P to 2 Rh"}, "after": {"eV_against_the_top_on_the_structures_mesh": -0.11, "parting_Rh1–F3_Å": 3.56, "bonded": "Rh to 4 Rh; Cl to 1 Rh; P to 1 Rh"}}, "at_the_top": {"bonds_to_the_slab_Å": {"Rh1–Rh(s)": [2.51, 2.54, 2.56, 2.57], "Cl2–Rh(s)": [2.37], "P4–Rh(s)": [2.23, 2.54]}, "own_bonds_Å": {"Rh1–Cl2": 2.38, "F3–P4": 1.63, "P4–F5": 1.6, "P4–F6": 1.59}, "bader_charge_e": -0.27, "bader_charges_e": {"Rh1": 0.24, "Cl2": -0.39, "F3": -0.79, "P4": 2.26, "F5": -0.79, "F6": -0.8}, "work_function_eV": {"clean": 5.37, "with_it": 5.58}, "d_band_centre_of_the_bonded_atoms_when_clean_eV": -1.69, "largest_move_of_a_slab_atom_Å": 0.15, "wavenumbers_cm-1": "16i 38 40 57 102 105 147 166 173 183 198 262 304 366 481 662 742 768", "structure_Å": "Rh1 0.00 0.00 1.71; Cl2 -1.62 1.57 2.47; F3 2.14 -0.57 2.96; P4 2.97 -1.63 2.04; F5 4.22 -1.59 3.05; F6 2.36 -2.96 2.68; Rh(s) -1.36 -1.42 0.04; Rh(s) -1.46 1.35 0.12; Rh(s) 1.34 -1.46 0.10; Rh(s) 1.33 1.31 0.03; Rh(s) 4.00 -1.41 0.07"}}, "run_times": ["a search for a fragment's poses with the learned potential PET-MAD (86 atoms): 580 s on 16 vCPUs (Intel Xeon).", "a search for a step's saddles with the learned potential PET-MAD (86 atoms): 1,431 s on 16 vCPUs (AMD EPYC).", "rev-vdW-DF2 search for a saddle and its ends in our DFT code, with the learned potential PET-MAD choosing the steps, 4 runs (86 atoms): 561 to 3,773 s each on 16 vCPUs (AMD EPYC).", "rev-vdW-DF2 relaxation of a slab in our DFT code (80 atoms): 67 s on 16 vCPUs (Intel Xeon).", "rev-vdW-DF2 single point on a slab in our DFT code, with a search for lower electronic states, 3 runs (80 to 86 atoms): 36 to 554 s each on 16 vCPUs (AMD EPYC).", "r²SCAN+rVV10 single point on a slab in our DFT code, with a search for lower electronic states, 2 runs (80 to 86 atoms): 157 to 556 s each on 16 vCPUs (AMD EPYC, Intel Xeon).", "optB88-vdW single point on a slab in our DFT code, with a search for lower electronic states, 2 runs (80 to 86 atoms): 122 to 129 s each on 16 vCPUs (Intel Xeon).", "RPBE single point on a slab in our DFT code, with a search for lower electronic states, 2 runs (80 to 86 atoms): 69 to 153 s each on 16 vCPUs (AMD EPYC, Intel Xeon).", "searches for saddles and their ends with a learned potential, and not DFT (86 atoms): 16 s on one shared H100.", "rev-vdW-DF2 force constants of an adsorbate by finite differences in our DFT code (86 atoms): 747 s on 16 vCPUs (AMD EPYC)."]}